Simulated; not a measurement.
{"material": "LaAl₀.₂₅Ga₀.₇₅O₃/SrSn₀.₇₅Ti₀.₂₅O₃ on SrTiO₃(001)", "family": "junctions of perovskite oxides", "design": {"substrate": "SrTiO3", "face": "001", "first": "LaAl0.25Ga0.75O3", "second": "SrSn0.75Ti0.25O3"}, "junction": "LaAl₀.₂₅Ga₀.₇₅O₃/SrSn₀.₇₅Ti₀.₂₅O₃ on SrTiO₃(001)", "structure": "perovskite", "substrate": "SrTiO₃", "face": "(001)", "method": {"program": "dft", "version": "0.2.0 for most permittivities and relaxations of superlattices", "settings": "PAW at 520 eV. Each layer is relaxed in r²SCAN as a strained bulk crystal. Its band edges are those of a dielectric-dependent hybrid, which is PBE0 with its share of exact exchange set once to the inverse of the layer's electronic permittivity in r²SCAN. r²SCAN adds the shifts from a finer k-mesh and from spin–orbit coupling. The potentials at the atoms of an r²SCAN superlattice line up the two layers, whose middles are held while the interfaces relax, and the barriers are the mean of its two interfaces'."}, "check_against_measurements": {"summary": "The barrier for holes was compared with five measured junctions (Schafranek et al., 2011; Treske et al., 2015; Baniecki et al., 2017; Kim et al., 2019; Hoffmann et al., 2026), which are too few for a verdict. Two of the five are photoemission values that their authors think 0.3 and 0.4 eV too small, and two more junctions were left out since laboratories disagree. Its mean error was 0.58 eV in a value, more than the measured values' mean size of 0.34 eV, and 0.43 eV in a change between two junctions, which beats predicting no change (0.73 eV) only through one of the five. Two barriers calculated as 1.1 eV were measured as 0.16 and 0.30 eV, and one calculated as −0.54 eV as 0.15 eV. HSE06, which hadn't been chosen beforehand, did better on the same five, with 0.37 eV in a value and 0.16 eV in a change. The barrier for electrons did worse than predicting no change, with a mean error of 1.2 eV on six junctions, whose values were derived from valence offsets and gaps, or from tunnelling fits that their authors call underestimates (Kim et al., 2017 and 2019; Cho et al., 2021). Alloys and the gaps are unchecked.", "properties": {"barrier for holes": {"bar": "missed, with too few cases, an error in a change of 0.43 eV, against a bar of 0.35 and 0.73 for predicting no change, and an error in a value of 0.58 eV, against a bar of 0.17", "least_change_taken_as_resolved": "0.75 eV"}}, "failed": {"barrier for electrons": "an error in a change of 0.83 eV, against a bar of 0.13 and 0.27 for predicting no change"}}, "warnings": "An alloy is one small ordered cell, the interfaces are undoped, and the atoms don't vibrate. Whether a layer could be grown, or would relax its strain, separate or take another structure, is untested. Each bulk layer keeps a centre of inversion, so a ferroelectric is calculated unpolarised. The superlattice's free planes can polarise. In five junctions with a titanate, barring their moves in the plane changed the r²SCAN line-up by up to 0.05 eV. Relaxed in the DFT code's r²SCAN, eleven alloys' lattice constants lay from 0.1% below to 0.8% above the interpolated ones, so an alloy's strains can be out by that much. Two B cations in equal amounts are in rock-salt order, whose gap may be far from a random alloy's. The layers share an AO plane at one interface and a BO₂ plane at the other, and the barriers are the mean of the two. Those planes leave no charge even where the cations' valences differ, so any electron gas is left out.", "definitions": "The barrier for electrons is the second layer's conduction edge less the first's, and that for holes is the first's valence edge less the second's. Of the four methods, the last is the result, and the only one that the check against measurements speaks of. The substrate only sets the lattice in the plane. Strain is positive under tension, against a lattice that in an alloy is interpolated linearly between calculated ones.", "barriers_from_the_first_layer_into_the_second_eV": {"r²SCAN": {"electrons": -1.048, "holes": 0.429}, "HSE06": {"electrons": -1.043, "holes": 0.454}, "dielectric-dependent hybrid": {"electrons": -0.999, "holes": 0.573}, "that hybrid with spin–orbit coupling": {"electrons": -1.007, "holes": 0.575}}, "calculated_alignment": "staggered (type II)", "layers": [{"material": "LaAl₀.₂₅Ga₀.₇₅O₃", "is_an_ordered_model_of_an_alloy": true, "strains_along_the_cell_vectors_in_the_plane_percent": [0.95, 0.95], "principal_strains_in_the_plane_percent": [0.95, 0.95], "strain_along_the_growth_percent": -0.92, "mean_bonds_A": {"Al–O": 1.924, "Ga–O": 1.981}, "mean_B_O_B_angles_degrees": {"in the plane": 162.8, "across the plane": 158.8}, "electronic_permittivity_r2scan": 4.56, "share_of_exact_exchange": 0.219, "orbitals_of_the_edges_r2scan": {"valence": {"O 2p": 0.936, "La 5p": 0.012, "La 5d": 0.04, "La 4f": 0.008}, "conduction": {"O 2s": 0.078, "O 2p": 0.045, "Al 3s": 0.01, "Ga 4s": 0.085, "La 6s": 0.007, "La 5d": 0.676, "La 4f": 0.097}}, "gap_eV": {"r²SCAN": 4.504, "HSE06": 5.484, "dielectric-dependent hybrid": 5.947, "that hybrid with spin–orbit coupling": 5.949}, "structure_before_relaxing_A": {"symbols": ["O", "O", "O", "O", "O", "O", "O", "O", "O", "O", "O", "O", "Al", "Ga", "Ga", "Ga", "La", "La", "La", "La"], "cell": [[5.524, 0.0, 0.0], [0.0, 5.524, 0.0], [0.0, 0.0, 7.695207]], "positions": [[1.2429, 1.5191, -0.19237], [4.0049, 1.2429, 0.19237], [1.5191, 4.2811, -0.19237], [4.2811, 4.0049, 0.19237], [0.276215, 0.0, 1.923802], [2.485785, 2.762, 1.923802], [1.2429, 1.5191, 4.039973], [4.0049, 1.2429, 3.655234], [1.5191, 4.2811, 4.039973], [4.2811, 4.0049, 3.655234], [-0.276215, 0.0, 5.771405], [3.038215, 2.762, 5.771405], [0.0, 0.0, 0.0], [2.762, 2.762, 0.0], [0.0, 0.0, 3.847603], [2.762, 2.762, 3.847603], [2.762, 0.0, 1.923802], [0.0, 2.762, 1.923802], [2.762, 0.0, 5.771405], [0.0, 2.762, 5.771405]]}, "structure_after_relaxing_A": {"symbols": ["O", "O", "O", "O", "O", "O", "O", "O", "O", "O", "O", "O", "Al", "Ga", "Ga", "Ga", "La", "La", "La", "La"], "cell": [[5.524, 0.0, 0.0], [0.0, 5.524, 0.0], [0.004282, 0.042779, 7.667567]], "positions": [[1.330096, 1.425709, 7.410414], [4.14401, 1.32692, 0.253393], [1.384272, 4.23986, 7.414174], [4.198185, 4.141071, 0.257153], [0.354218, 0.041112, 1.874447], [2.402776, 2.803367, 1.908355], [1.241882, 1.545685, 4.096636], [4.004911, 1.255931, 3.569294], [1.523371, 4.310848, 4.098273], [4.286399, 4.021094, 3.570931], [5.174063, 0.001667, 5.79312], [3.125506, 2.763412, 5.759212], [-0.0, -0.0, 0.0], [2.762, 2.762, 0.0], [0.002141, 0.02139, 3.833783], [2.764141, 2.78339, 3.833783], [2.777809, -0.060403, 1.898817], [-0.021698, 2.698766, 1.898456], [2.750472, 0.103182, 5.768749], [0.02598, 2.868013, 5.769111]]}}, {"material": "SrSn₀.₇₅Ti₀.₂₅O₃", "is_an_ordered_model_of_an_alloy": true, "strains_along_the_cell_vectors_in_the_plane_percent": [-2.63, -2.63], "principal_strains_in_the_plane_percent": [-2.63, -2.63], "strain_along_the_growth_percent": 2.78, "mean_bonds_A": {"Sn–O": 2.037, "Ti–O": 1.959}, "mean_B_O_B_angles_degrees": {"in the plane": 156.7, "across the plane": 179.8}, "electronic_permittivity_r2scan": 4.21, "share_of_exact_exchange": 0.238, "orbitals_of_the_edges_r2scan": {"valence": {"O 2p": 0.987, "Sr 4p": 0.006}, "conduction": {"O 2s": 0.019, "O 2p": 0.12, "Sn 5s": 0.008, "Sn 5p": 0.043, "Ti 3d": 0.792, "Sr 5s": 0.016}}, "gap_eV": {"r²SCAN": 3.885, "HSE06": 4.896, "dielectric-dependent hybrid": 5.521, "that hybrid with spin–orbit coupling": 5.517}, "structure_before_relaxing_A": {"symbols": ["O", "O", "O", "O", "O", "O", "O", "O", "O", "O", "O", "O", "Sn", "Sn", "Sn", "Ti", "Sr", "Sr", "Sr", "Sr"], "cell": [[5.524, 0.0, 0.0], [0.0, 5.524, 0.0], [0.0, 0.0, 8.152152]], "positions": [[1.2429, 1.5191, -0.2038], [4.0049, 1.2429, 0.2038], [1.5191, 4.2811, -0.2038], [4.2811, 4.0049, 0.2038], [0.276206, 0.0, 2.038038], [2.485794, 2.762, 2.038038], [1.5191, 1.2429, 4.279875], [4.2811, 1.5191, 3.872276], [1.2429, 4.0049, 4.279875], [4.0049, 4.2811, 3.872276], [-0.276206, 0.0, 6.114114], [3.038206, 2.762, 6.114114], [0.0, 0.0, 0.0], [2.762, 2.762, 0.0], [0.0, 0.0, 4.076076], [2.762, 2.762, 4.076076], [2.762, 0.0, 2.038038], [0.0, 2.762, 2.038038], [2.762, 0.0, 6.114114], [0.0, 2.762, 6.114114]]}, "structure_after_relaxing_A": {"symbols": ["O", "O", "O", "O", "O", "O", "O", "O", "O", "O", "O", "O", "Sn", "Sn", "Sn", "Ti", "Sr", "Sr", "Sr", "Sr"], "cell": [[5.524, 0.0, 0.0], [0.0, 5.524, 0.0], [-4e-06, -0.001248, 8.246068]], "positions": [[1.042528, 1.719248, 8.243219], [3.8035, 1.042524, 0.002263], [1.720496, 4.480227, 8.243805], [4.481468, 3.803504, 0.002849], [0.00331, -0.000312, 2.070605], [2.758931, 2.761491, 2.11463], [1.645687, 1.182326, 4.124663], [4.341052, 1.645072, 4.121358], [1.182944, 3.877679, 4.12471], [3.87831, 4.340426, 4.121405], [5.520687, -0.000936, 6.175463], [2.765065, 2.761261, 6.131438], [-0.0, -0.0, -0.0], [2.762, 2.762, -0.0], [-2e-06, -0.000624, 4.123034], [2.761998, 2.761376, 4.123034], [2.76174, -0.000823, 2.109534], [0.001018, 2.761009, 2.109527], [2.762256, -0.000426, 6.136534], [-0.001022, 2.761742, 6.136541]]}}], "superlattice": {"thicknesses_A": {"LaAl₀.₂₅Ga₀.₇₅O₃": 21.1, "SrSn₀.₇₅Ti₀.₂₅O₃": 26.8}, "atoms_held": [1, 3, 6, 8, 11, 14, 17, 20, 23, 26, 29, 31, 34, 36, 39, 42, 45, 48, 51, 53, 56, 59, 63, 66, 70, 73, 76, 79, 82, 85, 89, 92, 95, 98, 102, 105, 108, 111, 115, 118], "structure_before_relaxing_A": {"symbols": ["O", "O", "O", "O", "O", "O", "O", "O", "O", "O", "O", "O", "O", "O", "O", "O", "O", "O", "O", "O", "O", "O", "O", "O", "O", "O", "O", "O", "O", "O", "O", "O", "O", "Al", "Al", "Al", "Ga", "Ga", "Ga", "Ga", "Ga", "Ga", "Ga", "Ga", "La", "La", "La", "La", "La", "La", "La", "La", "La", "La", "La", "O", "O", "O", "O", "O", "O", "O", "O", "O", "O", "O", "O", "O", "O", "O", "O", "O", "O", "O", "O", "O", "O", "O", "O", "O", "O", "O", "O", "O", "O", "O", "O", "O", "O", "O", "O", "O", "O", "O", "Sn", "Sn", "Sn", "Sn", "Sn", "Sn", "Sn", "Sn", "Sn", "Sn", "Ti", "Ti", "Ti", "Sr", "Sr", "Sr", "Sr", "Sr", "Sr", "Sr", "Sr", "Sr", "Sr", "Sr", "Sr", "Sr"], "cell": [[5.524, 0.0, 0.0], [0.0, 5.524, 0.0], [0.011762, 0.113586, 47.88553]], "positions": [[1.337577, 1.496516, 47.628377], [1.330096, 1.425709, 7.410414], [1.334378, 1.468488, 15.077981], [4.148292, 1.369699, 7.92096], [4.152574, 1.412478, 15.588527], [1.391753, 4.310667, 47.632137], [1.384272, 4.23986, 7.414174], [1.388554, 4.282639, 15.081741], [4.202467, 4.18385, 7.92472], [4.206749, 4.226629, 15.592287], [0.354218, 0.041112, 1.874447], [0.3585, 0.083891, 9.542014], [0.362782, 0.12667, 17.209581], [2.402776, 2.803367, 1.908355], [2.407058, 2.846146, 9.575922], [2.41134, 2.888925, 17.243489], [1.241882, 1.545685, 4.096636], [1.246164, 1.588464, 11.764203], [1.250446, 1.631243, 19.43177], [4.004911, 1.255931, 3.569294], [4.009193, 1.29871, 11.236861], [4.013475, 1.341489, 18.904428], [1.523371, 4.310848, 4.098273], [1.527653, 4.353627, 11.76584], [1.531935, 4.396406, 19.433407], [4.286399, 4.021094, 3.570931], [4.290681, 4.063873, 11.238498], [4.294963, 4.106652, 18.906065], [5.174063, 5.525667, 5.79312], [5.178345, 0.044446, 13.460687], [3.125506, 2.763412, 5.759212], [3.129788, 2.806191, 13.426779], [3.13407, 2.84897, 21.094346], [0.0, -0.0, 0.0], [0.004282, 0.042779, 7.667567], [0.008564, 0.085558, 15.335134], [2.766282, 2.804779, 7.667567], [2.770564, 2.847558, 15.335134], [0.002141, 0.02139, 3.833783], [0.006423, 0.064169, 11.50135], [0.010705, 0.106948, 19.168917], [2.764141, 2.78339, 3.833783], [2.768423, 2.826169, 11.50135], [2.772705, 2.868948, 19.168917], [2.777809, 5.463597, 1.898817], [2.782091, 5.506376, 9.566384], [2.786373, 5.549155, 17.233951], [5.502302, 2.698766, 1.898456], [5.506584, 2.741545, 9.566023], [5.510866, 2.784324, 17.23359], [2.750472, 0.103182, 5.768749], [2.754754, 0.145961, 13.436316], [0.02598, 2.868013, 5.769111], [0.030262, 2.910792, 13.436678], [0.034544, 2.953571, 21.104245], [1.054306, 1.837826, 23.144477], [1.054302, 1.836578, 31.390545], [1.054298, 1.83533, 39.636613], [3.815274, 1.159854, 23.149589], [3.81527, 1.158606, 31.395657], [3.815266, 1.157358, 39.641725], [3.8035, 1.042524, 0.002263], [1.732274, 4.598805, 23.145063], [1.73227, 4.597557, 31.391131], [1.732266, 4.596309, 39.637199], [4.493242, 3.920834, 23.150175], [4.493238, 3.919586, 31.396243], [4.493234, 3.918338, 39.642311], [4.481468, 3.803504, 0.002849], [0.015084, 0.117018, 25.217931], [0.01508, 0.11577, 33.463999], [0.015076, 0.114522, 41.710067], [2.770705, 2.878821, 25.261956], [2.770701, 2.877573, 33.508024], [2.770697, 2.876325, 41.754092], [1.657461, 1.299656, 27.271989], [1.657457, 1.298408, 35.518057], [1.657453, 1.29716, 43.764125], [4.352826, 1.762402, 27.268684], [4.352822, 1.761154, 35.514752], [4.352818, 1.759906, 43.76082], [1.194718, 3.995009, 27.272036], [1.194714, 3.993761, 35.518104], [1.19471, 3.992513, 43.764172], [3.890084, 4.457756, 27.268731], [3.89008, 4.456508, 35.514799], [3.890076, 4.45526, 43.760867], [0.008465, 0.117642, 21.076721], [0.008461, 0.116394, 29.322789], [5.532457, 0.115146, 37.568857], [5.532453, 0.113898, 45.814925], [2.776839, 2.878591, 29.278764], [2.776835, 2.877343, 37.524832], [2.776831, 2.876095, 45.7709], [0.011774, 0.11733, 23.147326], [0.01177, 0.116082, 31.393394], [0.011766, 0.114834, 39.639462], [2.773774, 2.87933, 23.147326], [2.77377, 2.878082, 31.393394], [2.773766, 2.876834, 39.639462], [2.762, 2.762, -0.0], [0.011772, 0.116706, 27.27036], [0.011768, 0.115458, 35.516428], [0.011764, 0.11421, 43.762496], [2.773772, 2.878706, 27.27036], [2.773768, 2.877458, 35.516428], [2.773764, 2.87621, 43.762496], [2.773514, 0.116507, 25.25686], [2.77351, 0.115259, 33.502928], [2.773506, 0.114011, 41.748996], [0.012792, 2.878339, 25.256853], [0.012788, 2.877091, 33.502921], [0.012784, 2.875843, 41.748989], [2.774034, 0.118152, 21.037792], [2.77403, 0.116904, 29.28386], [2.774026, 0.115656, 37.529928], [2.774022, 0.114408, 45.775996], [0.010752, 2.879072, 29.283867], [0.010748, 2.877824, 37.529935], [5.534744, 2.876576, 45.776003]]}, "structure_after_relaxing_A": {"symbols": ["O", "O", "O", "O", "O", "O", "O", "O", "O", "O", "O", "O", "O", "O", "O", "O", "O", "O", "O", "O", "O", "O", "O", "O", "O", "O", "O", "O", "O", "O", "O", "O", "O", "Al", "Al", "Al", "Ga", "Ga", "Ga", "Ga", "Ga", "Ga", "Ga", "Ga", "La", "La", "La", "La", "La", "La", "La", "La", "La", "La", "La", "O", "O", "O", "O", "O", "O", "O", "O", "O", "O", "O", "O", "O", "O", "O", "O", "O", "O", "O", "O", "O", "O", "O", "O", "O", "O", "O", "O", "O", "O", "O", "O", "O", "O", "O", "O", "O", "O", "O", "Sn", "Sn", "Sn", "Sn", "Sn", "Sn", "Sn", "Sn", "Sn", "Sn", "Ti", "Ti", "Ti", "Sr", "Sr", "Sr", "Sr", "Sr", "Sr", "Sr", "Sr", "Sr", "Sr", "Sr", "Sr", "Sr"], "cell": [[5.524, 0.0, 0.0], [0.0, 5.524, 0.0], [0.011762, 0.113586, 47.88553]], "positions": [[1.18474, 1.603945, 47.659559], [1.330096, 1.425709, 7.410414], [1.345029, 1.465354, 15.070741], [4.148292, 1.369699, 7.92096], [4.174411, 1.45088, 15.576993], [1.507611, 4.45947, 47.670544], [1.384272, 4.23986, 7.414174], [1.371641, 4.278139, 15.083686], [4.202467, 4.18385, 7.92472], [4.176252, 4.271986, 15.581703], [0.318852, 0.056946, 1.854972], [0.3585, 0.083891, 9.542014], [0.341985, 0.098839, 17.186751], [2.442355, 2.793178, 1.903694], [2.407058, 2.846146, 9.575922], [2.437409, 2.836134, 17.221848], [1.234821, 1.546936, 4.078357], [1.246164, 1.588464, 11.764203], [1.445974, 1.423519, 19.349945], [3.987991, 1.232337, 3.567164], [4.009193, 1.29871, 11.236861], [4.256837, 1.601706, 18.962941], [1.535895, 4.30996, 4.076123], [1.527653, 4.353627, 11.76584], [1.257646, 4.125389, 19.332843], [4.298781, 3.992765, 3.562852], [4.290681, 4.063873, 11.238498], [4.059614, 4.33736, 18.911957], [5.17773, 5.517378, 5.784943], [5.178345, 0.044446, 13.460687], [3.123924, 2.758715, 5.759346], [3.129788, 2.806191, 13.426779], [3.045668, 2.883843, 21.131184], [0.027397, -0.01183, -0.114217], [0.004282, 0.042779, 7.667567], [0.001778, 0.111001, 15.326563], [2.766282, 2.804779, 7.667567], [2.776073, 2.872759, 15.328564], [-0.005361, 0.00534, 3.81601], [0.006423, 0.064169, 11.50135], [0.023492, 0.10933, 19.133465], [2.773304, 2.772354, 3.842727], [2.768423, 2.826169, 11.50135], [2.746477, 2.86987, 19.156811], [2.758114, 5.428923, 1.881075], [2.782091, 5.506376, 9.566384], [2.779366, 5.663219, 17.238699], [5.505174, 2.63722, 1.877947], [5.506584, 2.741545, 9.566023], [5.524314, 2.897711, 17.222022], [2.750093, 0.101123, 5.765629], [2.754754, 0.145961, 13.436316], [0.029025, 2.866809, 5.765301], [0.030262, 2.910792, 13.436678], [-0.020038, 2.867087, 20.959202], [1.052786, 1.820912, 22.968662], [1.054302, 1.836578, 31.390545], [1.050012, 1.844173, 39.618374], [3.810383, 1.132299, 23.307436], [3.81527, 1.158606, 31.395657], [3.818849, 1.167187, 39.662736], [4.053626, 1.194128, 0.165136], [1.722292, 4.563548, 23.084338], [1.73227, 4.597557, 31.391131], [1.736384, 4.604655, 39.618789], [4.523833, 3.871613, 23.289719], [4.493238, 3.919586, 31.396243], [4.48776, 3.926832, 39.664103], [4.328094, 4.044231, 0.170159], [0.143265, 0.136143, 25.228164], [0.01508, 0.11577, 33.463999], [0.086038, 0.113775, 41.729339], [2.661893, 2.849095, 25.281747], [2.770701, 2.877573, 33.508024], [2.697546, 2.872708, 41.751406], [1.658713, 1.281583, 27.336282], [1.657457, 1.298408, 35.518057], [1.634448, 1.323091, 43.850172], [4.342038, 1.726879, 27.247386], [4.352822, 1.761154, 35.514752], [4.343543, 1.762389, 43.67833], [1.203133, 3.980116, 27.319931], [1.194714, 3.993761, 35.518104], [1.206381, 4.012694, 43.847715], [3.913271, 4.41744, 27.230876], [3.89008, 4.456508, 35.514799], [3.88301, 4.46018, 43.677663], [-0.215762, 0.050976, 21.121914], [-0.022, 0.104298, 29.326712], [5.532457, 0.115146, 37.568857], [5.333398, 0.095675, 45.864672], [2.807689, 2.87797, 29.283686], [2.776835, 2.877343, 37.524832], [2.958935, 2.876227, 45.729411], [-0.001347, 0.090827, 23.155364], [0.01177, 0.116082, 31.393394], [0.015327, 0.120713, 39.655152], [2.787324, 2.855597, 23.188298], [2.77377, 2.878082, 31.393394], [2.768763, 2.882965, 39.63544], [2.749606, 2.752596, -0.145129], [0.018539, 0.095117, 27.277653], [0.011768, 0.115458, 35.516428], [-0.001813, 0.120363, 43.813532], [2.764705, 2.850867, 27.290264], [2.773768, 2.877458, 35.516428], [2.79033, 2.886117, 43.724948], [2.764659, 0.067391, 25.288973], [2.77351, 0.115259, 33.502928], [2.759373, 0.138897, 41.758473], [0.031548, 2.831514, 25.284557], [0.012788, 2.877091, 33.502921], [0.026381, 2.896653, 41.759535], [2.765913, 0.101532, 21.014521], [2.786828, 0.091244, 29.292841], [2.774026, 0.115656, 37.529928], [2.76365, 0.11704, 45.790055], [0.001134, 2.859168, 29.291313], [0.010748, 2.877824, 37.529935], [5.541251, 2.883929, 45.792155]]}}, "run_times": ["r²SCAN relaxation of a strained layer in the DFT code, 4 runs (20 atoms): 35 to 133 s each on 16 vCPUs (AMD EPYC, Intel Xeon).", "r²SCAN bands and permittivity of a strained layer in the DFT code, 2 runs (20 atoms): 105 to 146 s each on 16 vCPUs (AMD EPYC, Intel Xeon).", "r²SCAN, HSE06, dielectric-dependent hybrid and spin–orbit levels of a strained layer in the DFT code, 2 runs (20 atoms): 127 to 167 s each on 16 vCPUs (AMD EPYC).", "r²SCAN relaxation of the superlattice (120 atoms): 181 s on 16 vCPUs (AMD EPYC)."]}